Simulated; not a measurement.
{"material": "LaAl₀.₅Y₀.₅O₃/La₀.₅Bi₀.₅Ga₀.₇₅In₀.₂₅O₃ on KTaO₃(001)", "family": "junctions of perovskite oxides", "design": {"substrate": "KTaO3", "face": "001", "first": "LaAl0.5Y0.5O3", "second": "La0.5Bi0.5Ga0.75In0.25O3"}, "junction": "LaAl₀.₅Y₀.₅O₃/La₀.₅Bi₀.₅Ga₀.₇₅In₀.₂₅O₃ on KTaO₃(001)", "structure": "perovskite", "substrate": "KTaO₃", "face": "(001)", "method": {"program": "dft", "version": "0.2.0 for most permittivities and relaxations of superlattices", "settings": "PAW at 520 eV. Each layer is relaxed in r²SCAN as a strained bulk crystal. Its band edges are those of a dielectric-dependent hybrid, which is PBE0 with its share of exact exchange set once to the inverse of the layer's electronic permittivity in r²SCAN. r²SCAN adds the shifts from a finer k-mesh and from spin–orbit coupling. The potentials at the atoms of an r²SCAN superlattice line up the two layers, whose middles are held while the interfaces relax, and the barriers are the mean of its two interfaces'."}, "check_against_measurements": {"summary": "The barrier for holes was compared with five measured junctions (Schafranek et al., 2011; Treske et al., 2015; Baniecki et al., 2017; Kim et al., 2019; Hoffmann et al., 2026), which are too few for a verdict. Two of the five are photoemission values that their authors think 0.3 and 0.4 eV too small, and two more junctions were left out since laboratories disagree. Its mean error was 0.58 eV in a value, more than the measured values' mean size of 0.34 eV, and 0.43 eV in a change between two junctions, which beats predicting no change (0.73 eV) only through one of the five. Two barriers calculated as 1.1 eV were measured as 0.16 and 0.30 eV, and one calculated as −0.54 eV as 0.15 eV. HSE06, which hadn't been chosen beforehand, did better on the same five, with 0.37 eV in a value and 0.16 eV in a change. The barrier for electrons did worse than predicting no change, with a mean error of 1.2 eV on six junctions, whose values were derived from valence offsets and gaps, or from tunnelling fits that their authors call underestimates (Kim et al., 2017 and 2019; Cho et al., 2021). Alloys and the gaps are unchecked.", "properties": {"barrier for holes": {"bar": "missed, with too few cases, an error in a change of 0.43 eV, against a bar of 0.35 and 0.73 for predicting no change, and an error in a value of 0.58 eV, against a bar of 0.17", "least_change_taken_as_resolved": "0.75 eV"}}, "failed": {"barrier for electrons": "an error in a change of 0.83 eV, against a bar of 0.13 and 0.27 for predicting no change"}}, "warnings": "An alloy is one small ordered cell, the interfaces are undoped, and the atoms don't vibrate. Whether a layer could be grown, or would relax its strain, separate or take another structure, is untested. Each bulk layer keeps a centre of inversion, so a ferroelectric is calculated unpolarised. The superlattice's free planes can polarise. In five junctions with a titanate, barring their moves in the plane changed the r²SCAN line-up by up to 0.05 eV. Relaxed in the DFT code's r²SCAN, eleven alloys' lattice constants lay from 0.1% below to 0.8% above the interpolated ones, so an alloy's strains can be out by that much. Two B cations in equal amounts are in rock-salt order, whose gap may be far from a random alloy's. The layers share an AO plane at one interface and a BO₂ plane at the other, and the barriers are the mean of the two. Those planes leave no charge even where the cations' valences differ, so any electron gas is left out.", "definitions": "The barrier for electrons is the second layer's conduction edge less the first's, and that for holes is the first's valence edge less the second's. Of the four methods, the last is the result, and the only one that the check against measurements speaks of. The substrate only sets the lattice in the plane. Strain is positive under tension, against a lattice that in an alloy is interpolated linearly between calculated ones.", "barriers_from_the_first_layer_into_the_second_eV": {"r²SCAN": {"electrons": -1.02, "holes": -0.208}, "HSE06": {"electrons": -1.411, "holes": -0.389}, "dielectric-dependent hybrid": {"electrons": -1.521, "holes": -0.584}, "that hybrid with spin–orbit coupling": {"electrons": -2.197, "holes": -0.575}}, "calculated_alignment": "straddling (type I)", "layers": [{"material": "LaAl₀.₅Y₀.₅O₃", "is_an_ordered_model_of_an_alloy": true, "strains_along_the_cell_vectors_in_the_plane_percent": [-0.69, -0.69], "principal_strains_in_the_plane_percent": [-0.69, -0.69], "strain_along_the_growth_percent": 1.29, "mean_bonds_A": {"Al–O": 1.934, "Y–O": 2.219}, "mean_B_O_B_angles_degrees": {"in the plane": 150.8, "across the plane": 150.2}, "electronic_permittivity_r2scan": 4.36, "share_of_exact_exchange": 0.229, "orbitals_of_the_edges_r2scan": {"valence": {"O 2p": 0.943, "La 5p": 0.025, "La 5d": 0.021, "La 4f": 0.007}, "conduction": {"O 2s": 0.009, "O 2p": 0.021, "Y 4d": 0.183, "La 5d": 0.184, "La 4f": 0.6}}, "gap_eV": {"r²SCAN": 4.88, "HSE06": 6.194, "dielectric-dependent hybrid": 6.75, "that hybrid with spin–orbit coupling": 6.749}, "structure_before_relaxing_A": {"symbols": ["O", "O", "O", "O", "O", "O", "O", "O", "O", "O", "O", "O", "Al", "Y", "Y", "Al", "La", "La", "La", "La"], "cell": [[5.643, 0.0, 0.0], [0.0, 5.643, 0.0], [0.0, 0.0, 8.068273]], "positions": [[1.269675, 1.551825, -0.201721], [4.091175, 1.269675, 0.201721], [1.551825, 4.373325, -0.201721], [4.373325, 4.091175, 0.201721], [0.28213, 0.0, 2.017068], [2.53937, 2.8215, 2.017068], [1.269675, 1.551825, 4.235857], [4.091175, 1.269675, 3.832416], [1.551825, 4.373325, 4.235857], [4.373325, 4.091175, 3.832416], [-0.28213, 0.0, 6.051205], [3.10363, 2.8215, 6.051205], [0.0, 0.0, 0.0], [2.8215, 2.8215, 0.0], [0.0, 0.0, 4.034137], [2.8215, 2.8215, 4.034137], [2.8215, 0.0, 2.017068], [0.0, 2.8215, 2.017068], [2.8215, 0.0, 6.051205], [0.0, 2.8215, 6.051205]]}, "structure_after_relaxing_A": {"symbols": ["O", "O", "O", "O", "O", "O", "O", "O", "O", "O", "O", "O", "Al", "Y", "Y", "Al", "La", "La", "La", "La"], "cell": [[5.643, 0.0, 0.0], [0.0, 5.643, 0.0], [0.144678, 0.0, 8.138576]], "positions": [[1.208379, 1.546403, 7.725446], [4.140643, 1.098248, 0.409471], [1.647034, 4.544752, 7.729105], [4.579299, 4.096597, 0.41313], [0.556967, 0.132034, 1.888375], [2.336872, 2.953534, 2.180913], [1.391482, 1.723252, 4.478759], [3.95754, 1.275097, 3.656158], [1.830138, 4.367903, 4.482418], [4.396195, 3.919748, 3.659817], [5.230711, -0.132034, 6.2502], [3.450806, 2.689466, 5.957663], [0.0, 0.0, 0.0], [2.8215, 2.8215, -0.0], [0.072339, 0.0, 4.069288], [2.893839, 2.8215, 4.069288], [2.92365, -0.195914, 2.054937], [-0.029812, 2.625586, 2.014351], [2.864027, 0.195914, 6.083639], [0.174489, 3.017414, 6.124225]]}}, {"material": "La₀.₅Bi₀.₅Ga₀.₇₅In₀.₂₅O₃", "is_an_ordered_model_of_an_alloy": true, "strains_along_the_cell_vectors_in_the_plane_percent": [1.2, 1.2], "principal_strains_in_the_plane_percent": [1.2, 1.2], "strain_along_the_growth_percent": -0.51, "mean_bonds_A": {"In–O": 2.152, "Ga–O": 2.018}, "mean_B_O_B_angles_degrees": {"in the plane": 150.9, "across the plane": 150.0}, "electronic_permittivity_r2scan": 5.32, "share_of_exact_exchange": 0.188, "orbitals_of_the_edges_r2scan": {"valence": {"O 2p": 0.839, "La 5d": 0.007, "Bi 6s": 0.126, "Bi 6p": 0.007}, "conduction": {"O 2s": 0.068, "O 2p": 0.138, "In 5p": 0.007, "Ga 4p": 0.029, "La 5d": 0.081, "La 4f": 0.057, "Bi 6p": 0.618}}, "gap_eV": {"r²SCAN": 3.652, "HSE06": 4.394, "dielectric-dependent hybrid": 4.644, "that hybrid with spin–orbit coupling": 3.977}, "structure_before_relaxing_A": {"symbols": ["O", "O", "O", "O", "O", "O", "O", "O", "O", "O", "O", "O", "In", "Ga", "Ga", "Ga", "La", "Bi", "La", "Bi"], "cell": [[5.643, 0.0, 0.0], [0.0, 5.643, 0.0], [0.0, 0.0, 7.829687]], "positions": [[1.269675, 1.551825, -0.195734], [4.091175, 1.269675, 0.195734], [1.551825, 4.373325, -0.195734], [4.373325, 4.091175, 0.195734], [0.282162, 0.0, 1.957422], [2.539338, 2.8215, 1.957422], [1.269675, 1.551825, 4.110577], [4.091175, 1.269675, 3.71911], [1.551825, 4.373325, 4.110577], [4.373325, 4.091175, 3.71911], [-0.282162, 0.0, 5.872265], [3.103662, 2.8215, 5.872265], [0.0, 0.0, 0.0], [2.8215, 2.8215, 0.0], [0.0, 0.0, 3.914844], [2.8215, 2.8215, 3.914844], [2.8215, 0.0, 1.957422], [0.0, 2.8215, 1.957422], [2.8215, 0.0, 5.872265], [0.0, 2.8215, 5.872265]]}, "structure_after_relaxing_A": {"symbols": ["O", "O", "O", "O", "O", "O", "O", "O", "O", "O", "O", "O", "In", "Ga", "Ga", "Ga", "La", "Bi", "La", "Bi"], "cell": [[5.643, 0.0, 0.0], [0.0, 5.643, 0.0], [-0.016458, 0.033582, 7.846026]], "positions": [[1.203532, 1.765276, 7.40566], [3.858654, 1.178084, 0.308647], [1.767888, 4.498498, 7.537379], [4.42301, 3.911306, 0.440366], [0.464767, 0.163841, 2.073723], [2.2717, 2.932118, 2.004877], [1.163315, 1.669318, 4.304721], [3.990033, 1.220214, 3.581625], [1.636509, 4.456369, 4.264401], [4.463227, 4.007265, 3.541305], [5.161775, -0.130259, 5.772303], [3.354842, 2.744465, 5.841148], [0.0, 0.0, 0.0], [2.8215, 2.8215, -0.0], [-0.008229, 0.016791, 3.923013], [2.813271, 2.838291, 3.923013], [2.852607, -0.229942, 1.98308], [-0.072957, 2.619779, 2.043325], [2.773936, 0.263524, 5.862946], [0.056499, 3.056803, 5.802701]]}}], "superlattice": {"thicknesses_A": {"La₀.₅Bi₀.₅Ga₀.₇₅In₀.₂₅O₃": 21.6, "LaAl₀.₅Y₀.₅O₃": 26.5}, "atoms_held": [1, 3, 6, 8, 11, 14, 17, 20, 23, 26, 29, 31, 34, 36, 39, 42, 45, 48, 51, 53, 56, 59, 63, 66, 70, 73, 76, 79, 82, 85, 89, 92, 95, 98, 102, 105, 108, 111, 115, 118], "structure_before_relaxing_A": {"symbols": ["O", "O", "O", "O", "O", "O", "O", "O", "O", "O", "O", "O", "O", "O", "O", "O", "O", "O", "O", "O", "O", "O", "O", "O", "O", "O", "O", "O", "O", "O", "O", "O", "O", "In", "In", "In", "Ga", "Ga", "Ga", "Ga", "Ga", "Ga", "Ga", "Ga", "La", "La", "La", "Bi", "Bi", "Bi", "La", "La", "Bi", "Bi", "Bi", "O", "O", "O", "O", "O", "O", "O", "O", "O", "O", "O", "O", "O", "O", "O", "O", "O", "O", "O", "O", "O", "O", "O", "O", "O", "O", "O", "O", "O", "O", "O", "O", "O", "O", "O", "O", "O", "O", "O", "Al", "Al", "Al", "Y", "Y", "Y", "Y", "Y", "Y", "Y", "Al", "Al", "Al", "La", "La", "La", "La", "La", "La", "La", "La", "La", "La", "La", "La", "La"], "cell": [[5.643, 0.0, 0.0], [0.0, 5.643, 0.0], [0.424944, 0.09235, 48.026944]], "positions": [[1.644934, 1.824044, 47.586578], [1.203532, 1.765276, 7.40566], [1.187074, 1.798858, 15.251686], [3.842196, 1.211666, 8.154673], [3.825738, 1.245248, 16.000699], [2.20929, 4.557266, 47.718297], [1.767888, 4.498498, 7.537379], [1.75143, 4.53208, 15.383405], [4.406552, 3.944888, 8.286392], [4.390094, 3.97847, 16.132418], [0.464767, 0.163841, 2.073723], [0.448309, 0.197423, 9.919749], [0.431851, 0.231005, 17.765775], [2.2717, 2.932118, 2.004877], [2.255242, 2.9657, 9.850903], [2.238784, 2.999282, 17.696929], [1.163315, 1.669318, 4.304721], [1.146857, 1.7029, 12.150747], [1.130399, 1.736482, 19.996773], [3.990033, 1.220214, 3.581625], [3.973575, 1.253796, 11.427651], [3.957117, 1.287378, 19.273677], [1.636509, 4.456369, 4.264401], [1.620051, 4.489951, 12.110427], [1.603593, 4.523533, 19.956453], [4.463227, 4.007265, 3.541305], [4.446769, 4.040847, 11.387331], [4.430311, 4.074429, 19.233357], [5.161775, 5.512741, 5.772303], [5.145317, 5.546323, 13.618329], [3.354842, 2.744465, 5.841148], [3.338384, 2.778047, 13.687174], [3.321926, 2.811629, 21.5332], [-0.0, -0.0, 0.0], [5.626542, 0.033582, 7.846026], [5.610084, 0.067164, 15.692052], [2.805042, 2.855082, 7.846026], [2.788584, 2.888664, 15.692052], [5.634771, 0.016791, 3.923013], [5.618313, 0.050373, 11.769039], [5.601855, 0.083955, 19.615065], [2.813271, 2.838291, 3.923013], [2.796813, 2.871873, 11.769039], [2.780355, 2.905455, 19.615065], [2.852607, 5.413058, 1.98308], [2.836149, 5.44664, 9.829106], [2.819691, 5.480222, 17.675132], [5.570043, 2.619779, 2.043325], [5.553585, 2.653361, 9.889351], [5.537127, 2.686943, 17.735377], [2.773936, 0.263524, 5.862946], [2.757478, 0.297106, 13.708972], [0.056499, 3.056803, 5.802701], [5.683041, 3.090385, 13.648727], [5.666583, 3.123967, 21.494753], [1.054611, 1.638754, 23.198086], [1.199289, 1.638754, 31.336662], [1.343967, 1.638754, 39.475238], [4.131553, 1.190598, 24.020687], [4.276231, 1.190598, 32.159263], [4.420909, 1.190598, 40.297839], [4.140643, 1.098248, 0.409471], [1.493266, 4.637102, 23.201745], [1.637944, 4.637102, 31.340321], [1.782622, 4.637102, 39.478897], [4.570209, 4.188948, 24.024346], [4.714887, 4.188948, 32.162922], [4.859565, 4.188948, 40.301498], [4.579299, 4.096597, 0.41313], [0.547877, 0.224384, 25.499591], [0.692555, 0.224384, 33.638167], [0.837233, 0.224384, 41.776743], [2.327782, 3.045884, 25.792129], [2.47246, 3.045884, 33.930705], [2.617138, 3.045884, 42.069281], [1.382392, 1.815602, 28.089975], [1.52707, 1.815602, 36.228551], [1.671748, 1.815602, 44.367127], [3.94845, 1.367447, 27.267374], [4.093128, 1.367447, 35.40595], [4.237806, 1.367447, 43.544526], [1.821048, 4.460254, 28.093634], [1.965726, 4.460254, 36.23221], [2.110404, 4.460254, 44.370786], [4.387105, 4.012099, 27.271033], [4.531783, 4.012099, 35.409609], [4.676461, 4.012099, 43.548185], [5.076943, 5.603317, 21.72284], [5.221621, 5.603316, 29.861416], [5.366299, 5.603316, 37.999992], [5.510977, 5.603317, 46.138568], [3.441716, 2.781816, 29.568879], [3.586394, 2.781816, 37.707455], [3.731072, 2.781816, 45.846031], [5.63391, 0.09235, 23.611216], [5.778588, 0.09235, 31.749792], [5.923266, 0.09235, 39.888368], [2.81241, 2.91385, 23.611216], [2.957088, 2.91385, 31.749792], [3.101766, 2.91385, 39.888368], [2.8215, 2.8215, 0.0], [5.706249, 0.09235, 27.680504], [5.850927, 0.09235, 35.81908], [5.995605, 0.09235, 43.957656], [2.884749, 2.91385, 27.680504], [3.029427, 2.91385, 35.81908], [3.174105, 2.91385, 43.957656], [2.91456, 5.539436, 25.666153], [3.059238, 5.539436, 33.804729], [3.203916, 5.539436, 41.943305], [5.604098, 2.717937, 25.625567], [5.748776, 2.717937, 33.764143], [5.893454, 2.717937, 41.902719], [2.710259, 0.288264, 21.556279], [2.854937, 0.288264, 29.694855], [2.999615, 0.288264, 37.833431], [3.144293, 0.288264, 45.972007], [5.808399, 3.109765, 29.735441], [5.953077, 3.109765, 37.874017], [0.454755, 3.109764, 46.012593]]}, "structure_after_relaxing_A": {"symbols": ["O", "O", "O", "O", "O", "O", "O", "O", "O", "O", "O", "O", "O", "O", "O", "O", "O", "O", "O", "O", "O", "O", "O", "O", "O", "O", "O", "O", "O", "O", "O", "O", "O", "In", "In", "In", "Ga", "Ga", "Ga", "Ga", "Ga", "Ga", "Ga", "Ga", "La", "La", "La", "Bi", "Bi", "Bi", "La", "La", "Bi", "Bi", "Bi", "O", "O", "O", "O", "O", "O", "O", "O", "O", "O", "O", "O", "O", "O", "O", "O", "O", "O", "O", "O", "O", "O", "O", "O", "O", "O", "O", "O", "O", "O", "O", "O", "O", "O", "O", "O", "O", "O", "O", "Al", "Al", "Al", "Y", "Y", "Y", "Y", "Y", "Y", "Y", "Al", "Al", "Al", "La", "La", "La", "La", "La", "La", "La", "La", "La", "La", "La", "La", "La"], "cell": [[5.643, 0.0, 0.0], [0.0, 5.643, 0.0], [0.424944, 0.09235, 48.026944]], "positions": [[1.432353, 1.774284, 47.448367], [1.203532, 1.765276, 7.40566], [1.184717, 1.795693, 15.252978], [3.842196, 1.211666, 8.154673], [3.812053, 1.232869, 15.998266], [2.063542, 4.639029, 47.481066], [1.767888, 4.498498, 7.537379], [1.746752, 4.524796, 15.385204], [4.406552, 3.944888, 8.286392], [4.384794, 3.970002, 16.141216], [0.487557, 0.152265, 2.125475], [0.448309, 0.197423, 9.919749], [0.424111, 0.234562, 17.786299], [2.242687, 2.975152, 2.14107], [2.255242, 2.9657, 9.850903], [2.235426, 2.992154, 17.709683], [1.165955, 1.657637, 4.378168], [1.146857, 1.7029, 12.150747], [1.112914, 1.728697, 20.002511], [3.969892, 1.222109, 3.654407], [3.973575, 1.253796, 11.427651], [3.946502, 1.249978, 19.279258], [1.599685, 4.444385, 4.362448], [1.620051, 4.489951, 12.110427], [1.565024, 4.515744, 19.988898], [4.446939, 4.021929, 3.610293], [4.446769, 4.040847, 11.387331], [4.424775, 4.075226, 19.263429], [5.147228, 5.51746, 5.802911], [5.145317, 5.546323, 13.618329], [3.345959, 2.758272, 5.887683], [3.338384, 2.778047, 13.687174], [3.299484, 2.8012, 21.448566], [-0.059496, -0.012213, -0.000482], [5.626542, 0.033582, 7.846026], [5.606015, 0.062394, 15.705824], [2.805042, 2.855082, 7.846026], [2.793274, 2.883977, 15.684732], [5.643656, 0.027536, 3.970613], [5.618313, 0.050373, 11.769039], [5.574249, 0.107554, 19.676572], [2.798273, 2.849857, 4.014395], [2.796813, 2.871873, 11.769039], [2.772315, 2.872863, 19.595326], [2.846622, 5.434393, 2.095068], [2.836149, 5.44664, 9.829106], [2.812651, 5.470423, 17.675542], [5.586078, 2.649788, 2.182252], [5.553585, 2.653361, 9.889351], [5.549066, 2.675331, 17.770106], [2.782594, 0.269055, 5.902189], [2.757478, 0.297106, 13.708972], [0.066658, 3.073119, 5.859571], [5.683041, 3.090385, 13.648727], [5.651707, 3.208419, 21.530731], [1.015381, 1.66588, 23.173064], [1.199289, 1.638754, 31.336662], [1.3446, 1.633452, 39.444823], [4.096358, 1.174204, 23.962662], [4.276231, 1.190598, 32.159263], [4.412298, 1.185148, 40.245728], [3.742099, 0.903463, 0.312988], [1.501056, 4.678638, 23.221128], [1.637944, 4.637102, 31.340321], [1.779491, 4.62905, 39.449664], [4.553164, 4.220054, 23.980933], [4.714887, 4.188948, 32.162922], [4.851289, 4.183055, 40.248243], [4.623313, 3.825507, 0.549999], [0.52752, 0.254455, 25.481057], [0.692555, 0.224384, 33.638167], [0.826432, 0.212499, 41.688618], [2.316833, 3.051568, 25.773994], [2.47246, 3.045884, 33.930705], [2.603997, 3.035543, 42.002374], [1.382546, 1.819998, 28.085052], [1.52707, 1.815602, 36.228551], [1.659188, 1.802336, 44.246119], [3.944794, 1.380231, 27.244088], [4.093128, 1.367447, 35.40595], [4.234343, 1.373742, 43.451235], [1.81675, 4.468007, 28.080827], [1.965726, 4.460254, 36.23221], [2.087182, 4.446793, 44.250892], [4.379878, 4.023513, 27.242062], [4.531783, 4.012099, 35.409609], [4.657245, 4.00673, 43.435236], [5.11288, 5.555354, 21.587679], [5.219549, 5.605098, 29.852161], [5.366299, 5.603316, 37.999992], [5.414671, 5.504428, 45.941094], [3.442641, 2.788468, 29.559905], [3.586394, 2.781816, 37.707455], [3.729367, 2.767008, 45.760327], [5.633509, 0.115107, 23.591974], [5.778588, 0.09235, 31.749792], [5.915973, 0.087416, 39.845654], [2.789383, 2.92101, 23.59563], [2.957088, 2.91385, 31.749792], [3.099413, 2.908823, 39.853684], [2.793906, 2.80731, -0.064803], [5.699241, 0.103406, 27.668381], [5.850927, 0.09235, 35.81908], [5.97835, 0.083726, 43.83138], [2.880997, 2.921115, 27.668461], [3.029427, 2.91385, 35.81908], [3.165649, 2.912903, 43.860354], [2.904918, 5.548754, 25.649288], [3.059238, 5.539436, 33.804729], [3.187069, 5.532195, 41.870631], [5.590175, 2.732292, 25.583849], [5.748776, 2.717937, 33.764143], [5.892936, 2.712665, 41.83013], [2.711329, 0.282643, 21.557126], [2.849368, 0.290789, 29.690255], [2.999615, 0.288264, 37.833431], [3.114625, 0.319692, 45.845598], [5.808955, 3.113943, 29.731497], [5.953077, 3.109765, 37.874017], [0.444964, 3.123056, 45.847075]]}}, "run_times": ["r²SCAN relaxation of a strained layer in the DFT code, 4 runs (20 atoms): 36 to 194 s each on 16 vCPUs (Intel Xeon).", "r²SCAN bands and permittivity of a strained layer in the DFT code, 2 runs (20 atoms): 122 to 133 s each on 16 vCPUs (Intel Xeon).", "r²SCAN, HSE06, dielectric-dependent hybrid and spin–orbit levels of a strained layer in the DFT code, 2 runs (20 atoms): 203 to 243 s each on 16 vCPUs (Intel Xeon).", "r²SCAN relaxation of the superlattice (120 atoms): 204 s on 16 vCPUs (Intel Xeon)."]}